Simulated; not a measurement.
{"formula": "La2Rh3CuGe4", "space_group": "P-4m2", "property": "orbital make-up of the electronic states", "method": {"name": "r²SCAN, with Löwdin's projections of the states", "program": "our DFT code", "known_error": "In our tests on 61 crystals, our DFT code and VASP agreed within 0.05 eV on a centre and 1 point on a share nine times in ten, but another choice of orbitals often changes a share by 10 to 60% of itself, and typically moves a centre by 0.1 eV, or by 0.3 for an early metal's d and 0.7 for a metal's p."}, "notes": ["Our DFT code projects the states on free atoms' orbitals, made orthogonal by Löwdin's method, and our own script averages over energy, so counts and shares are approximate.", "A shell's centre is the mean energy of the middle 80% of its filled states, over all its element's atoms, and its marks are the means around their 10% and 90% points. Its count includes its share of the bonds, so a formally empty shell has one too.", "Energies are from the Fermi level, and states are counted down to −12 eV, or −17 for La 5d, Ge 4s and Ge 4p. A shell may have gaps between its marks, so its centre is a mean and needn't be a level. Weight in a distant band can pull a mark far out, and the centre too.", "Densities of states are of both spins, and are converged to about 5%, except beside narrow peaks and in dips. Those at the Fermi level are averaged over about 0.1 eV, so beside a steep edge they take in its tail.", "The rest of the states lies in shells that aren't named, such as most elements' outer s, or in no orbital, as between the atoms. Most metals' empty p shells aren't projected on, so their neighbours' counts and shares take in part of that weight.", "The d shell of La is wide enough to take in part of the neighbours' states, so its weight in the filled states and at the Fermi level can be too high.", "The f shell of La is empty in the free atom, so its count is mixed in from other states, and its weight in the filled states and at the Fermi level depends much on the projection."], "structure": {"cell": {"a": 4.346, "c": 9.867}, "sites": [["La", "2g", 0, 0.5, 0.2515], ["Rh", "1a", 0, 0, 0], ["Rh", "2g", 0, 0.5, 0.6237], ["Cu", "1b", 0.5, 0.5, 0], ["Ge", "1c", 0.5, 0.5, 0.5], ["Ge", "1d", 0, 0, 0.5], ["Ge", "2g", 0, 0.5, 0.8734]], "relaxed_in": "r²SCAN", "starting_structure": "a calculated one from the Alexandria database"}, "values": {"filled_shells": {"La 5d": {"electrons_per_atom": 2.1, "centre_eV": -2.62, "lower_mark_eV": -8.0, "upper_mark_eV": -0.3}, "La 4f": {"electrons_per_atom": 0.2, "centre_eV": -1.83, "lower_mark_eV": -5.1, "upper_mark_eV": -0.2}, "Rh 4d": {"electrons_per_atom": 8.4, "centre_eV": -2.63, "lower_mark_eV": -4.6, "upper_mark_eV": -1.0}, "Cu 3d": {"electrons_per_atom": 9.7, "centre_eV": -3.32, "lower_mark_eV": -4.2, "upper_mark_eV": -2.4}, "Ge 4s": {"electrons_per_atom": 1.4, "centre_eV": -8.99, "lower_mark_eV": -10.2, "upper_mark_eV": -4.5}, "Ge 4p": {"electrons_per_atom": 2.8, "centre_eV": -3.22, "lower_mark_eV": -5.9, "upper_mark_eV": -0.5}}, "states_at_the_fermi_level_per_eV_per_atom": 0.63, "mean_states_per_eV_per_atom_in_ranges_from_the_fermi_level": {"−1.5 to 0 eV": 0.64, "−0.3 to 0 eV": 0.68, "0 to 0.3 eV": 0.57, "0 to 1.5 eV": 0.43}, "shares_at_the_fermi_level_percent": {"Rh 4d": 31, "Ge 4p": 30, "La 5d": 24, "La 4f": 3, "Ge 4s": 3, "Cu 3d": 3, "the rest": 6}, "states_at_the_fermi_level_per_eV_per_atom_of_its_element": {"La 5d": 0.75, "La 4f": 0.092, "Rh 4d": 0.65, "Cu 3d": 0.16, "Ge 4s": 0.043, "Ge 4p": 0.48}}, "ground_state": {"method": "r²SCAN", "program": "our DFT code", "energy_above_hull_meV_per_atom": 63, "magnetic_order": "none"}, "notes_on_the_results": {"notes": ["Within 1.5 eV of the Fermi level the density of states, per eV and atom and averaged over about 0.1 eV, is highest (0.75) at −0.60 eV. Within 1.5 eV of the Fermi level it is lowest (0.32) at the upper end of that range."]}, "run_times": {"this_property": ["Our DFT code, r²SCAN single point with density of states (10 atoms, 256 k-points, 1,575-point k-mesh for the density of states): 25 s on 16 vCPUs (AMD EPYC)."]}}